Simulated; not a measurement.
{"formula": "V6GeSb", "space_group": "Pm-3", "property": "Bader charges", "method": {"name": "r²SCAN, with Bader's analysis of the density", "program": "our DFT code", "known_error": "In our tests on over 100 crystals, our DFT code's and VASP's mean charges of an element differed by 0.01 e in the median, and by about 0.3 e at most, in perchlorates, where our DFT code's match a calculation with all the electrons."}, "notes": ["A Bader charge is not an oxidation state: in a salt it's usually smaller, and in an alloy it also counts how the atoms share the space.", "Our own script averages the atoms' charges, and gives any maximum of the density on a bond between two like atoms of a non-metal or metalloid to those atoms.", "Electrons between the atoms, as in an electride, count as an atom's unless the density has a maximum there.", "The values leave out spin–orbit coupling."], "structure": {"cell": {"a": 4.826}, "sites": [["V", "6f", 0.2405, 0, 0.5], ["Ge", "1a", 0, 0, 0], ["Sb", "1b", 0.5, 0.5, 0.5]], "relaxed_in": "r²SCAN", "starting_structure": "a calculated one, made by putting other elements into a structure from the Materials Project or the Crystallography Open Database and relaxing it with the learned potential PET-OMat"}, "values": {"mean_charges_e": {"V": 0.46, "Ge": -1.31, "Sb": -1.42}, "mean_basin_volumes_Å3": {"V": 12.0, "Ge": 18.5, "Sb": 22.2}}, "ground_state": {"method": "r²SCAN", "program": "our DFT code", "energy_above_hull_meV_per_atom": 16, "magnetic_order": "none"}, "run_times": {"this_property": ["Our DFT code, r²SCAN single point with Bader charges (8 atoms, 864 k-points): 16 s on 4 vCPUs (AMD EPYC)."]}}